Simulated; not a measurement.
{"formula": "CdGaAsS", "space_group": "R3m", "property": "point defect", "of": {"defect": "S on As's site"}, "method": {"name": "r²SCAN supercell at one k-point, searched from several starting structures in PBEsol, corrected for its size, and set against HSE06's band edges", "program": "VASP 6.6.1, with our DFT code for the band edges and the permittivity, and pydefect 0.10.1 for the correction"}, "notes": ["Charges from +1 to −1 were calculated, in a supercell of 48 atoms whose images lie 10.8 Å apart. There, at one mean-value k-point, away from Γ, VASP relaxed eleven defect structures with PBEsol, and then, with r²SCAN, the best at each charge that the defect held. A relaxation stops, often at its first step in the second functional, once it is predicted to gain under 4 meV more in the first or 8 meV in the second, and that gain is counted. One that runs out of steps may have up to 50 meV left. The size correction (after Kumagai and Oba) uses a static permittivity of 11.3 to 11.7 by axis.", "Only the nearest neighbours are listed, so longer bonds may be left out."], "caution": "Some of these results are doubtful; see the notes after them.", "structure": {"cell": {"a": 4.05, "c": 20.212}, "sites": [["Cd", "3a", 0, 0, 0], ["Ga", "3a", 0, 0, 0.4996], ["As", "3a", 0, 0, 0.8709], ["S", "3a", 0, 0, 0.3844]], "relaxed_in": "r²SCAN", "starting_structure": "a calculated one, made by putting other elements into a structure from the Materials Project or the Crystallography Open Database and relaxing it with the learned potential PET-OMat"}, "values": {"host_band_gap_eV": 1.39, "stable_charges": [1, 0], "transition_levels": [{"charges": "+1/0", "above_valence_band_eV": 1.38, "below_conduction_band_eV": 0.01, "kind": "shallow donor"}], "formation_energy_with_fermi_level_at_valence_band_top_eV": {"+1": -0.47, "0": 0.91}, "formation_energy_with_fermi_level_in_mid_gap_eV": 0.23, "growth_for_these_energies": {"favours_the_defect": "most", "chemical_potentials_from_elements_at_0_K_eV": {"S": -1.19, "As": -0.54}, "in_equilibrium_with": ["the phases into which the crystal would decompose, in its place", "solid GaAs from the Materials Project", "solid GaS from the Materials Project"]}, "opposite_growth": {"chemical_potentials_from_elements_at_0_K_eV": {"S": -1.39, "As": -0.11}, "in_equilibrium_with": ["the phases into which the crystal would decompose, in its place", "solid CdS from the Materials Project", "solid Cd₃As₂ from the Materials Project", "solid CdAs₂ from the Materials Project"], "adds_to_formation_energy_eV": 0.63}}, "ground_state": {"method": "r²SCAN", "program": "our DFT code", "energy_above_hull_meV_per_atom": 12, "magnetic_order": "none"}, "notes_on_the_results": {"notes": ["Aligned by the mean electrostatic potential, HSE06's valence-band top lies 0.21 eV below r²SCAN's, and its conduction-band bottom 0.20 eV above r²SCAN's, whose gap is 0.98 eV with the supercell's settings. Unless it is said below, a deep level stays put while those edges move, so its depth changes by that edge's shift.", "The level (+1/0) is shallow: no deeper state of its electron was found by a search that began in PBEsol, and a hydrogen-like model with a calculated band mass of 0.094 free-electron masses binds it by under 0.01 eV.", "At a charge of +1, it has 3 Ga at 2.48 Å and 1 Cd at 2.65 Å, where As had 3 Ga at 2.46 Å and 1 Cd at 2.61 Å.", "These energies put the crystal 12 meV per atom above its competing phases of other formulas, which is within the functional's error, so it is taken as level with them, which narrows the chemical potentials' range or fixes them.", "At a charge of −1 the extra electrons spread widely from each of the search's usual starting structures that settled in PBEsol, whose conduction band lies too low. So four distorted starting structures were relaxed again at a k-point where that band lies 0.29 eV higher. The lowest structure that kept those electrons localised was relaxed in r²SCAN at the usual k-point, and kept them there too.", "With the Fermi level at the valence-band top, the formation energy is 3.87 eV at a charge of −1. By these runs that charge is never stable, and in a larger cell the defect may not keep it.", "With the Fermi level less than 0.47 eV above the valence-band top its energy is below zero, so it would form until it had pushed the Fermi level back.", "The remaining notes are on the crystal's structure and ground state.", "At its size, the gap in r²SCAN is typically 20 to 40% too narrow, by our tests, and can be under half the real one."], "on_the_method": {"known_error": "This sort of defect wasn't checked systematically, but donors' levels deeper than 0.1 eV were 0.4 eV from measured ones on average, and anion vacancies' 0.6 eV; formation energies were 0.5 eV off for Schottky and Frenkel pairs, nearly all in halides, and a like calculation of neutral oxygen vacancies was 0.8 eV off."}}, "run_times": {"this_property": ["Our DFT code, r²SCAN single point (4 atoms, 108 k-points): 4 s on 4 vCPUs (AMD EPYC 9R45).", "Our DFT code, HSE06 single point with band energies (4 atoms, 196 k-points, bands at 2 k-points): 58 s on 16 vCPUs (Intel Xeon).", "Our DFT code, r²SCAN single point with band energies (4 atoms, 196 k-points, bands at 4 k-points): 4 s on 4 vCPUs (AMD EPYC).", "Our DFT code, r²SCAN DFPT Γ-point phonons, permittivity and Born charges with their ground state (4 atoms, 256 k-points, further k-points of its own for the field's response): 25 s on 16 vCPUs (AMD EPYC).", "pydefect, finite-size charge corrections, 11 runs: 1 to 2 s each on 4 vCPUs, summing to 21 s.", "Its runs, timed or not, include those on the perfect crystal, and any on an element, but not those behind its hull of competing phases."]}}